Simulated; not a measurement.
{"formula": "Ba2AlIr3O12", "space_group": "R-3m", "property": "plasma frequency and Fermi velocity", "method": {"name": "r²SCAN", "program": "The DFT code and BoltzTraP2 26.3.1", "known_error": "In our tests on 28 metals, its plasma frequencies missed the measured ones by 13% in the median and were mostly too high, most of all in the magnets Fe and FeSn, at 1.7 and 2.6 times the measured."}, "notes": ["BoltzTraP2 interpolated the bands from 322 irreducible k-points. The sums over the Fermi surface are at 300 K, without spin–orbit coupling, averaged over magnetic domains. The plasma frequency is Drude's, unscreened. All electrons are taken to have one mean free path λ, which isn't calculated. Correlations that make electrons heavier are left out.", "These are the figures of the magnetic order that is given, and can change much with that order.", "The remaining notes are on the crystal's structure and ground state.", "Without a U, r²SCAN can turn an insulating oxide or halide with moments into a metal.", "The magnetic orders were compared without spin–orbit coupling, which is strong on Ir, and can change which is lowest.", "r²SCAN can give a metal moments that are too large, or that the real one lacks, and can choose the wrong order."], "caution": "Some of these results are doubtful; see the notes after them.", "values": {"plasma_frequency_eV": 0.38, "rms_fermi_velocity_1e5_m_per_s": 1.03, "resistivity_times_mean_free_path_1e-16_ohm_m2": 402, "lowest_plasma_frequency_eV": 0.13, "highest_plasma_frequency_eV": 0.46, "resistivity_times_mean_free_path_along_best_axis_1e-16_ohm_m2": 288, "resistivity_times_mean_free_path_along_worst_axis_1e-16_ohm_m2": null}, "structure": {"cell": {"a": 7.112, "c": 16.808}, "sites": [["Ba", "6c", 0, 0, 0.3499], ["Al", "3a", 0, 0, 0], ["Ir", "9d", 0.5, 0, 0.5], ["O", "18h", 0.1249, 0.8751, 0.9396], ["O", "18h", 0.1318, 0.8682, 0.2014]], "relaxed_in": "r²SCAN", "starting_structure": "a calculated one from the Alexandria database"}, "ground_state": {"method": "r²SCAN", "program": "dft", "energy_above_hull_meV_per_atom": 77, "magnetic_order": "antiferromagnetic"}, "notes_on_the_results": {"notes": ["The plasma frequency is 0.46 eV in the ab plane and 0.13 along c, with a root mean square of 0.38. On their own k-mesh, these sums have 0.072 states per eV and atom at the Fermi level.", "The resistivity times λ is 288 × 10⁻¹⁶ Ω m² in the ab plane and 1900 along c, with a harmonic mean of 402. A product of over 999 isn't given as a value, since it is only rough, and the k-mesh's noise can make it far too low.", "A plasma frequency under 0.2 eV may be mostly the k-mesh's noise.", "In this method it has few carriers, whose number rests on a slight overlap of the bands, so these figures are only rough.", "The remaining notes are on the crystal's structure and ground state.", "In its magnetic order, a distortion shifts atoms by up to 0.10 Å, which is averaged out in the structure that is given.", "Spin–orbit coupling takes the ground state's density of states at the Fermi level from 0.11 to 0.19 per eV per atom."]}, "run_times": {"this_property": ["r²SCAN single point with band energies, 5 runs (36 atoms, 256 k-points, spin-polarised): from 2.5 min (bands at 132 k-points) to 5.6 min (bands at 320 k-points) on 16 vCPUs, summing to 20 min.", "BoltzTraP2, band interpolation and Boltzmann transport, 3 runs (36 atoms, 12 bands): from 3 s (48 irreducible k-points) to 5 s (322 irreducible k-points) on 4 vCPUs (AMD EPYC), summing to 12 s.", "Together these used 5.3 vCPU-hours."]}}